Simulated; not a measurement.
{"formula": "ZrGa2Al6", "space_group": "C2/m", "property": "orbital make-up of the electronic states", "method": {"name": "r²SCAN, with Löwdin's projections of the states", "program": "our DFT code", "known_error": "In our tests on 61 crystals, our DFT code and VASP agreed within 0.05 eV on a centre and 1 point on a share nine times in ten, but another choice of orbitals often changes a share by 10 to 60% of itself, and typically moves a centre by 0.1 eV, or by 0.3 for an early metal's d and 0.7 for a metal's p."}, "notes": ["Our DFT code projects the states on free atoms' orbitals, made orthogonal by Löwdin's method, and our own script averages over energy, so counts and shares are approximate.", "A shell's centre is the mean energy of the middle 80% of its filled states, over all its element's atoms, and its marks are the means around their 10% and 90% points. Its count includes its share of the bonds, so a formally empty shell has one too.", "Energies are from the Fermi level, and states are counted down to −17 eV. A shell may have gaps between its marks, so its centre is a mean and needn't be a level. Weight in a distant band can pull a mark far out, and the centre too.", "Densities of states are of both spins, and are converged to about 5%, except beside narrow peaks and in dips. Those at the Fermi level are averaged over about 0.1 eV, so beside a steep edge they take in its tail.", "The rest of the states lies in shells that aren't named, such as most elements' outer s, or in no orbital, as between the atoms. Most metals' empty p shells aren't projected on, so their neighbours' counts and shares take in part of that weight."], "values": {"filled_shells": {"Zr 4d": {"electrons_per_atom": 3.4, "centre_eV": -2.12, "lower_mark_eV": -5.6, "upper_mark_eV": -0.4}, "Ga 4s": {"electrons_per_atom": 1.1, "centre_eV": -6.16, "lower_mark_eV": -10.0, "upper_mark_eV": -1.7}, "Ga 4p": {"electrons_per_atom": 2.1, "centre_eV": -3.92, "lower_mark_eV": -8.2, "upper_mark_eV": -0.9}, "Al 3p": {"electrons_per_atom": 2.0, "centre_eV": -4.21, "lower_mark_eV": -8.9, "upper_mark_eV": -0.9}}, "states_at_the_fermi_level_per_eV_per_atom": 0.34, "mean_states_per_eV_per_atom_in_ranges_from_the_fermi_level": {"−1.5 to 0 eV": 0.41, "−0.3 to 0 eV": 0.32, "0 to 0.3 eV": 0.35, "0 to 1.5 eV": 0.42}, "shares_at_the_fermi_level_percent": {"Al 3p": 37, "Zr 4d": 29, "Ga 4p": 13, "Ga 4s": 3, "the rest": 18}, "states_at_the_fermi_level_per_eV_per_atom_of_its_element": {"Zr 4d": 0.87, "Ga 4s": 0.045, "Ga 4p": 0.2, "Al 3p": 0.19}}, "structure": {"cell": {"a": 9.819, "b": 3.872, "c": 8.536, "beta": 110.2}, "sites": [["Zr", "2a", 0, 0, 0], ["Ga", "4i", 0.3425, 0, 0.7589], ["Al", "4i", 0.0177, 0, 0.667], ["Al", "4i", 0.3231, 0, 0.1089], ["Al", "4i", 0.333, 0, 0.439]], "relaxed_in": "r²SCAN", "starting_structure": "a calculated one from the Alexandria database"}, "ground_state": {"method": "r²SCAN", "program": "our DFT code", "energy_above_hull_meV_per_atom": 100, "magnetic_order": "none"}, "notes_on_the_results": {"notes": ["Within 1.5 eV of the Fermi level the density of states, per eV and atom and averaged over about 0.1 eV, is highest (0.54) at +0.65 eV. Within 1.5 eV of the Fermi level it is lowest (0.31) at −0.20 eV."]}, "run_times": {"this_property": ["Our DFT code, r²SCAN single point with density of states (9 atoms, 10×10×10 k-mesh, 19×19×19 k-mesh for the density of states): 47 s on 16 vCPUs (AMD EPYC)."]}}